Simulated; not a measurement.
{"formula": "ScCo", "space_group": "Pm-3m", "property": "plasma frequency and Fermi velocity", "method": {"name": "r²SCAN", "program": "The DFT code and BoltzTraP2 26.3.1", "known_error": "In our tests on 28 metals, its plasma frequencies missed the measured ones by 13% in the median and were mostly too high, most of all in the magnets Fe and FeSn, at 1.7 and 2.6 times the measured."}, "notes": ["BoltzTraP2 interpolated the bands from 288 irreducible k-points. The sums over the Fermi surface are at 300 K, without spin–orbit coupling, averaged over magnetic domains. The plasma frequency is Drude's, unscreened. All electrons are taken to have one mean free path λ, which isn't calculated. Correlations that make electrons heavier are left out.", "These are the figures of the magnetic order that is given, and can change much with that order.", "The remaining notes are on the crystal's structure and ground state.", "r²SCAN can give a metal moments that are too large, or that the real one lacks, and can choose the wrong order."], "caution": "The crystal's structure or ground state is in some doubt; see the notes after the results.", "values": {"plasma_frequency_eV": 3.52, "rms_fermi_velocity_1e5_m_per_s": 5.12, "resistivity_times_mean_free_path_1e-16_ohm_m2": 20.7}, "structure": {"cell": {"a": 3.138}, "sites": [["Sc", "1a", 0, 0, 0], ["Co", "1b", 0.5, 0.5, 0.5]], "relaxed_in": "r²SCAN", "starting_structure": "a measured one from the Crystallography Open Database"}, "ground_state": {"method": "r²SCAN", "program": "dft", "energy_above_hull_meV_per_atom": 0, "magnetic_order": "antiferromagnetic"}, "notes_on_the_results": {"notes": ["The remaining notes are on the crystal's structure and ground state.", "In its magnetic order, a distortion strains the crystal by up to 1.5%, which is averaged out in the structure that is given."]}, "run_times": {"this_property": ["r²SCAN single point with band energies, 3 runs (4 atoms, 3,456 k-points, spin-polarised): from 8 s (bands at 126 k-points) to 13 s (bands at 320 k-points) on 16 vCPUs (AMD EPYC), summing to 31 s.", "BoltzTraP2, band interpolation and Boltzmann transport, 2 runs (4 atoms, 6 bands): 6 s (126 irreducible k-points) and 8 s (288 irreducible k-points) on 4 vCPUs (Intel Xeon).", "Together these used 9.2 vCPU-minutes."]}}